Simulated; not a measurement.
{"formula": "CuC10N3H9Cl2", "space_group": "C2", "property": "orbital make-up of the electronic states", "method": {"name": "r²SCAN+rVV10, with Löwdin's projections of the states", "program": "our DFT code", "known_error": "In our tests on 61 crystals, our DFT code and VASP agreed within 0.05 eV on a centre and 1 point on a share nine times in ten, but another choice of orbitals often changes a share by 10 to 60% of itself, and typically moves a centre by 0.1 eV, or by 0.3 for an early metal's d and 0.7 for a metal's p."}, "notes": ["Our DFT code projects the states on free atoms' orbitals, made orthogonal by Löwdin's method, and our own script averages over energy, so counts and shares are approximate.", "A shell's centre is the mean energy of the middle 80% of its filled states, over all its element's atoms, and its marks are the means around their 10% and 90% points. Its count includes its share of the bonds, so a formally empty shell has one too.", "Energies are from the valence-band top, and states are counted down to −12 eV. A shell may have gaps between its marks, so its centre is a mean and needn't be a level. Weight in a distant band can pull a mark far out, and the centre too.", "The shares of the highest filled and the lowest empty state are means over any states that are degenerate with them. Those within 0.3 eV can differ, since a flatter band nearby can outweigh that state.", "The rest of the states lies in shells that aren't named, such as most elements' outer s, or in no orbital, as between the atoms. Most metals' empty p shells aren't projected on, so their neighbours' counts and shares take in part of that weight.", "The remaining notes are on the crystal's structure and ground state.", "r²SCAN binds monovalent Cu in halides too weakly against divalent Cu and the metal, by 0.3 to 0.5 eV for each Cu atom in our tests against measurement. So it makes the real CuCl, CuBr and CuI unstable, and halides with less Cu too stable.", "Without a U, the gap in r²SCAN+rVV10 of a compound with moments on an open d shell can be several times too narrow.", "r²SCAN+rVV10 can choose the wrong magnetic order, or give one to a crystal that really has none."], "caution": "Some of these results are doubtful; see the notes after them.", "structure": {"cell": {"a": 14.042, "b": 7.662, "c": 4.98, "beta": 94.01}, "sites": [["Cu", "2a", 0, 0.0024, 0], ["C", "4c", 0.0589, 0.6546, 0.2012], ["C", "4c", 0.1048, 0.541, 0.39], ["C", "4c", 0.1292, 0.893, 0.423], ["C", "4c", 0.1633, 0.6093, 0.5971], ["C", "4c", 0.1759, 0.7895, 0.6155], ["N", "2a", 0, 0.5821, 0], ["N", "4c", 0.0715, 0.8283, 0.2184], ["H", "2a", 0, 0.449, 0], ["H", "4c", 0.0926, 0.4019, 0.3704], ["H", "4c", 0.1358, 0.0336, 0.4285], ["H", "4c", 0.1978, 0.523, 0.7462], ["H", "4c", 0.2205, 0.8487, 0.7763], ["Cl", "4c", 0.1169, 0.1944, 0.9356]], "relaxed_in": "r²SCAN+rVV10", "starting_structure": "a measured one from the Crystallography Open Database"}, "values": {"filled_shells": {"Cu 3d": {"electrons_per_atom": 9.3, "centre_eV": -2.37, "lower_mark_eV": -4.2, "upper_mark_eV": -0.7}, "C 2p": {"electrons_per_atom": 2.8, "centre_eV": -5.34, "lower_mark_eV": -10.3, "upper_mark_eV": -1.5}, "N 2p": {"electrons_per_atom": 3.7, "centre_eV": -5.7, "lower_mark_eV": -10.7, "upper_mark_eV": -1.3}, "H 1s": {"electrons_per_atom": 0.7, "centre_eV": -6.26, "lower_mark_eV": -10.4, "upper_mark_eV": -3.7}, "Cl 3p": {"electrons_per_atom": 5.6, "centre_eV": -1.75, "lower_mark_eV": -3.5, "upper_mark_eV": -0.7}}, "shares_within_0.3_eV_of_the_valence_band_top_percent": {"C 2p": 55, "N 2p": 30, "Cl 3p": 7, "Cu 3d": 6, "the rest": 1}, "shares_within_0.3_eV_of_the_conduction_band_bottom_percent": {"Cu 3d": 55, "Cl 3p": 19, "N 2p": 15, "C 2p": 3, "H 1s": 1, "the rest": 8}, "shares_of_the_highest_filled_state_percent": {"C 2p": 54, "N 2p": 28, "Cu 3d": 9, "Cl 3p": 7, "the rest": 1}, "shares_of_the_lowest_empty_state_percent": {"Cu 3d": 56, "Cl 3p": 17, "N 2p": 14, "C 2p": 3, "H 1s": 2, "the rest": 9}, "other_spins_edge_below_the_valence_band_top_eV": 0.02, "other_spins_edge_above_the_conduction_band_bottom_eV": 2.01, "top_and_bottom_have_opposite_spins": false}, "ground_state": {"method": "r²SCAN+rVV10", "program": "our DFT code", "energy_above_hull_meV_per_atom": 228, "magnetic_order": "ferromagnetic", "kind_of_order_is_decided_in_this_method": false}, "notes_on_the_results": {"notes": ["What a shell has below the lowest energy that is counted, as in the 2s bands of N, O and F, is left out, so its count can be short. That limit may run through a band here, so the marks and centres of C 2p, N 2p and H 1s may depend on it.", "The remaining notes are on the crystal's structure and ground state.", "Its volume ends 6% smaller than in the measured structure from which it began. The calculation leaves out thermal and zero-point expansion.", "The magnetic order is undecided, since the lowest states are too close to rank with confidence.", "The gap depends on the order: in r²SCAN+rVV10 and on the same k-points, another state, with opposed spins and no net moment, has a gap that is 0.06 eV wider."]}, "run_times": {"this_property": ["Our DFT code, r²SCAN+rVV10 single point with density of states (25 atoms, 150 k-points, 891-point k-mesh for the density of states, spin-polarised): 2.3 min on 16 vCPUs (AMD EPYC)."]}}